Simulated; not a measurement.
{"formula": "CdS", "space_group": "Pmmn", "property": "Bader charges", "method": {"name": "r²SCAN+rVV10, with Bader's analysis of the density", "program": "our DFT code", "known_error": "In our tests on over 100 crystals, our DFT code's and VASP's mean charges of an element differed by 0.01 e in the median, and by about 0.3 e at most, in perchlorates, where our DFT code's match a calculation with all the electrons."}, "notes": ["A Bader charge is not an oxidation state: in a salt it's usually smaller, and in an alloy it also counts how the atoms share the space.", "Our own script averages the atoms' charges, and gives any maximum of the density on a bond between two like atoms of a non-metal or metalloid to those atoms.", "The remaining notes are on the crystal's structure and ground state.", "The gap in r²SCAN+rVV10 is typically 20 to 30% too narrow, by our tests."], "caution": "The crystal's structure or ground state is in some doubt; see the notes after the results.", "values": {"mean_charges_e": {"Cd": 0.94, "S": -0.94}, "mean_basin_volumes_Å3": {"Cd": 21.1, "S": 31.4}}, "structure": {"origin_choice": 2, "cell": {"a": 4.163, "b": 12.899, "c": 6.083}, "sites": [["Cd", "2a", 0.25, 0.25, 0.0881], ["Cd", "4e", 0.25, 0.6044, 0.4188], ["S", "2b", 0.25, 0.75, 0.1473], ["S", "4e", 0.25, 0.0945, 0.3406]], "relaxed_in": "r²SCAN+rVV10", "starting_structure": "a calculated one from the Alexandria database"}, "ground_state": {"method": "r²SCAN+rVV10", "program": "our DFT code", "energy_above_hull_meV_per_atom": 101, "magnetic_order": "none"}, "notes_on_the_results": {"notes": ["The basins leave out 4% of the cell, where the density is under 0.001 electrons per bohr³.", "The remaining notes are on the crystal's structure and ground state.", "The crystal lies 101 meV per atom above another structure of this formula, a measured one (COD 1011054) in space group P6_3mc."]}, "run_times": {"this_property": ["Our DFT code, r²SCAN+rVV10 single point with Bader charges (12 atoms, 150 k-points): 41 s on 4 vCPUs (Intel Xeon)."]}}